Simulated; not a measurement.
{"formula": "MoAl2", "space_group": "Cmcm", "property": "plasma frequency and Fermi velocity", "method": {"name": "r²SCAN", "program": "The DFT code and BoltzTraP2 26.3.1", "known_error": "In our tests on 28 metals, its plasma frequencies missed the measured ones by 13% in the median and were mostly too high, most of all in the magnets Fe and FeSn, at 1.7 and 2.6 times the measured."}, "notes": ["BoltzTraP2 interpolated the bands from 384 irreducible k-points. The sums over the Fermi surface are at 300 K, without spin–orbit coupling. The plasma frequency is Drude's, unscreened. All electrons are taken to have one mean free path λ, which isn't calculated. Correlations that make electrons heavier are left out."], "values": {"plasma_frequency_eV": 1.89, "rms_fermi_velocity_1e5_m_per_s": 2.66, "resistivity_times_mean_free_path_1e-16_ohm_m2": 39.9, "lowest_plasma_frequency_eV": 1.69, "highest_plasma_frequency_eV": 2.05, "resistivity_times_mean_free_path_along_best_axis_1e-16_ohm_m2": 36.9, "resistivity_times_mean_free_path_along_worst_axis_1e-16_ohm_m2": 46.6}, "structure": {"cell": {"a": 3.686, "b": 13.293, "c": 3.678}, "sites": [["Mo", "4c", 0, 0.0964, 0.25], ["Al", "4c", 0, 0.4294, 0.25], ["Al", "4c", 0, 0.7477, 0.25]], "relaxed_in": "r²SCAN", "starting_structure": "a calculated one from the Alexandria database"}, "ground_state": {"method": "r²SCAN", "program": "dft", "energy_above_hull_meV_per_atom": 33, "magnetic_order": "none"}, "notes_on_the_results": {"notes": ["The plasma frequency is 2.05 eV along c, 1.92 along a and 1.69 along b, with a root mean square of 1.89.", "The resistivity times λ is 36.9 × 10⁻¹⁶ Ω m² along c, 37.4 along a and 46.6 along b, with a harmonic mean of 39.9."]}, "run_times": {"this_property": ["r²SCAN single point with band energies, 2 runs (6 atoms, 512 k-points): 10 s (bands at 152 k-points) and 12 s (bands at 320 k-points) on 4 vCPUs (AMD EPYC).", "r²SCAN single point with band energies (6 atoms, 512 k-points, bands at 384 k-points): 6 s on 16 vCPUs (AMD EPYC).", "BoltzTraP2, band interpolation and Boltzmann transport, 2 runs (6 atoms, 4 bands): 4 s (152 irreducible k-points) and 5 s (384 irreducible k-points) on 4 vCPUs (AMD EPYC).", "Together these used 3.7 vCPU-minutes."]}}